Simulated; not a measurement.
{"formula": "FeZr3F15", "space_group": "R-3c", "property": "magnetocrystalline anisotropy and orbital moments", "method": {"name": "r²SCAN with spin–orbit coupling, in the projected form, by second variation", "program": "dft", "known_error": "On insulators with first-row d³ or high-spin d⁵ ions in our tests, it missed the measured anisotropy by up to 0.35 meV per magnetic atom. On eight of those in the DFT code, second variation missed by up to 0.13 meV, which was half of that crystal's measured value, and gave the wrong sign for one with a tiny anisotropy. r²SCAN has no unique form for spins that can tilt. On 60 random magnets with small cells, in the DFT code but with older PAW data and coarser k-meshes, the spin–orbit part in its multicollinear form, which we trust less, differed from the projected form's by a median of 21%, and had the other sign for 6. In the projected form, second variation came within 10% of self-consistent runs for 56 of the 58 of those that had both."}, "notes": ["These values belong to the calculated collinear order, which may well not be the real one, and another order would have others.", "The anisotropy is for 0 K, and includes the dipolar energy. We haven't tested the orbital moments against measurements.", "An element's sites are numbered as they come in the structure.", "The remaining notes are on the crystal's structure and ground state.", "In our tests on five chlorides and bromides, the gap in r²SCAN with a U was up to 1.5 eV too narrow. We have tested no fluoride, whose gap may be several eV too narrow.", "r²SCAN+U can choose the wrong magnetic order, or give one to a crystal that really has none."], "caution": "Some of these results are doubtful; see the notes after them.", "structure": {"cell": {"a": 11.95, "c": 11.059}, "sites": [["Fe", "6a", 0, 0, 0.25], ["Zr", "18e", 0.432, 0, 0.25], ["F", "18e", 0.7077, 0, 0.25], ["F", "36f", 0.0579, 0.4808, 0.6227], ["F", "36f", 0.0734, 0.155, 0.1486]], "relaxed_in": "r²SCAN+U (U = 2.5 eV on Fe)", "starting_structure": "a guess, made by putting other elements into another crystal's structure, and relaxing or resizing it with learned potentials"}, "values": {"anisotropy_constant_MJ_per_m3": -0.0051, "anisotropy_energy_meV_per_magnetic_atom": -0.0072, "easy_plane_at_right_angles_to": "c", "direction_is_clear_of_the_known_error": false, "spin_magnetisation_T": 0.26, "orbital_moments_μB": {"spins along c": {"Fe": 0.011}, "spins along a": {"Fe": 0.011}}}, "ground_state": {"method": "r²SCAN+U", "program": "dft", "energy_above_hull_meV_per_atom": 5, "magnetic_order": "ferromagnetic", "kind_of_order_is_decided_in_this_method": false}, "notes_on_the_results": {"notes": ["Spin–orbit coupling is added to the collinear state by second variation. In r²SCAN the spin moments within atomic spheres are Fe 4.07, F3 0.09 μB. This calculation leaves out the U, so its moments and gap differ from the ground state's. Without spin–orbit coupling, and on a rough k-mesh, the gap is about 3.2 eV.", "The spins come out lying in the plane at right angles to c. Along c they cost 0.0072 meV per magnetic atom more, so K = −0.0051 MJ/m³. K is less than semilocal functionals usually miss by in an insulator, so which direction is easier isn't settled.", "In meV per magnetic atom, the energy along a less that along c is made of −0.0164 from spin–orbit coupling in second variation and +0.0092 from the dipolar fields between the atoms (without a sample's shape). Half the change in each element's spin–orbit energy is Fe −0.0100, Zr −0.0041, F −0.0027. That splits what two elements cause together equally between them, and would add up to the first part if second order were exact.", "Orbital moments are means over a site's atoms, projected on orthogonalised (Löwdin) atomic orbitals, in second variation, and positive where parallel to the atom's spin.", "The anisotropy field 2|K|/M would be 0.050 T, but no field, magnetic hardness or energy product is given as a value, since K's sign isn't settled.", "The dipolar part is summed over the spin density of the run without spin–orbit coupling. It leaves out each atom's field on itself, taking an atom to be all the points that lie nearest to it. With touching spheres as the atoms, it would be +0.0102 meV per magnetic atom, in place of +0.0092.", "In its projected form, r²SCAN sees the spin density only along the direction that is being tested, so a tilt of the spins away from that direction has no exchange field.", "The finest k-mesh has 216 points, with a smearing of 0.05 eV. The directions are compared by their free energies at that smearing. The PAW data and the cutoff, of 627 eV, are the defaults of the DFT code.", "The remaining notes are on the crystal's structure and ground state.", "The magnetic order is undecided, since the lowest states are too close to rank with confidence."]}, "run_times": {"this_property": ["r²SCAN single point (38 atoms, 3×3×3 k-mesh, spin-polarised): 24 s on 8 vCPUs (Intel Xeon).", "NumPy and SciPy, dipolar sum over the spin density: 35 s on 8 vCPUs (Intel Xeon).", "r²SCAN single point with force-theorem magnetic anisotropy, continued from the converged state (38 atoms, 3×3×3 k-mesh, 6×6×6 k-mesh for the non-self-consistent bands, spin-polarised): 2.4 min on 8 vCPUs (Intel Xeon).", "Together these used 27 vCPU-minutes."]}}